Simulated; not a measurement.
{"title": "On AgCl(100), one Ag atom takes 1 NH₃", "sort": "ligand addition", "process": "A model of a step in thermal atomic layer etching. Materials and reagents are varied systematically, so this pair needn't be a known or workable etch.", "surface": "AgCl(100). The reacting atom is one of the top Ag atoms, chosen for its low coordination. It starts with 4 Cl as neighbours, of which no Cl is terminal.", "notation": "Each energy is that of its equation's right side less the left, so it's negative where energy is released. What isn't in square brackets is a gas.", "series": [{"series": "On chlorides, heavier halides and chlorinated surfaces, a metal atom takes 1 NH₃", "what_changes": "the surface", "here": "AgCl(100)"}, {"series": "On AgCl(100), one Ag atom takes 1 of a neutral base", "what_changes": "the ligand", "here": "NH₃"}, {"series": "On AgCl(100), one Ag atom takes one NH₃ after another", "what_changes": "their number", "here": 1}], "method": {"slab": "The slab was cut from the crystal, at r²SCAN+rVV10's lattice, as a stoichiometric and nonpolar one whose ending the learned potential PET-MAD chose. Both its sides were relaxed in r²SCAN+rVV10 before its lowest atoms were held. As it relaxed, its top layer sheared, which made the Ag–Cl bonds there very uneven. For this record DFT relaxed all but the 24 held atoms of the slab's 96 (Ag₄₈Cl₄₈), in a periodic cell of 14.02 by 14.02 Å at 67° (1.81 nm²) that is 27.5 Å high.", "dft": "Plane-wave PAW DFT in our DFT code, with a cutoff of 570 eV (around which the plane waves fade out), the Γ point alone, Gaussian smearing of 0.02 eV and a dipole correction. Each gas is one molecule in a box, at the same cutoff. Structures were converged on r²SCAN+rVV10's own forces, to 0.03 eV/Å unless a doubt says otherwise, by our optimiser, in which a learned potential only chooses the next point. Each energy is then a single point with a search for lower electronic states, magnetic ones included. The values in HSE06-D3(BJ), rev-vdW-DF2, RPBE and ωB97M-V are such single points on r²SCAN+rVV10's structures, and not those methods' own minima or saddles. RPBE has no dispersion term, so can put a state that dispersion binds, as it does a large adsorbed molecule, far too high.", "search": "Each changed surface was searched with the potential PET-MAD-S 1.6, learned from r²SCAN without spin, with D3(BJ) added, in 144 to 528 relaxations from random starts, short hot dynamics, ligands placed anew and hops of anions. Only forms in which every ligand is whole and bonded to the reacting atom, and no other metal atom has moved by over 1.6 Å, were counted. Those counts include a deeper search, from new starts and with more moves of anions, for the surface without its Ag atom and 1 Cl. The vacancy was also searched without the limit on moves, which gained 0.1 eV at most. Molecules' shapes and spins were searched with the learned potential OrbMol-v2. DFT relaxed the lowest one or few of each, and its own lowest is given. A lower form may exist.", "crystal": "The bulk crystal is AgCl in the space group Fm-3m, relaxed in r²SCAN+rVV10, with a 7×7×7 mesh of k-points."}, "known_errors": ["This sort of step hasn't been checked against measurements on surfaces.", "A search with twice the effort and another seed led DFT to a form of one of the changed surfaces over 0.1 eV lower in 11 of 46 repeated cases (by up to 1.33 eV). Those repeats were made without any deeper search. On halides, slabs with 1.5 to 2.1 times the atoms changed 12 cases' energies by 0.076 eV on average (2.1% of their mean size), and by at most 0.22. VASP, on the same structures and where it found the same total moments, changed 26 cases' energies by 0.035 eV on average (1.3% of their mean size), and by at most 0.18. A finer k-mesh changed 24 cases' energies by 0.007 eV on average (0.2% of their mean size), and by at most 0.08.", "With two or more ligands on the atom, one search alone can miss a far lower form. ", "Molecules and crystals passed our check of the changes between like cases, against measured or tabulated enthalpies, which include the vibrations that these energies lack. r²SCAN+rVV10's mean errors, with their shares of the enthalpies' mean size, were 0.17 eV (5%) for 19 sublimations of halides, 0.10 eV (9%) for 13 gaseous dimers and adducts, 0.31 eV (33%) for 9 gas reactions that each exchange two to four F for Cl (half of it from InF₃ alone) and 0.33 eV (35%) for 4 reactions that form gaseous acetylacetonates. In the first two groups its values mostly lie above the enthalpies. On r²SCAN+rVV10's structures the four shares were 4, 8, 50 and 52% in HSE06-D3(BJ); 11, 10, 39 and 46% in rev-vdW-DF2; 43, 42, 41 and 53% in RPBE; 4, 5, 35 and 24% in ωB97M-V.", "Energies are electronic ones, extrapolated to no smearing, with no zero-point, thermal or entropy terms and no spin–orbit coupling. They hold for this slab and coverage, and the slab's size wasn't varied for this case.", "These are differences between minima. No barrier was calculated, nor any decomposition of the ligands, and each gas is the one written molecule, though some would condense or form larger ones."], "doubts": ["Some of these results are doubtful; see the notes after them."], "values": [{"quantity": "energy to take up the last ligand", "definition": "[the starting surface] + NH₃ → [the surface with 1 NH₃ on its Ag atom]", "eV": {"r²SCAN+rVV10": -0.84, "HSE06-D3(BJ)": -0.65, "rev-vdW-DF2": -0.72, "RPBE": -0.11, "ωB97M-V": -0.71}, "agreement": "The 4 methods with dispersion agree on the sign, and span 0.19 eV, or 23% of r²SCAN+rVV10's value. RPBE, without dispersion, has the same sign as r²SCAN+rVV10."}, {"quantity": "energy for the atom to leave with its ligands", "definition": "[the surface with 1 NH₃ on its Ag atom] → [the surface without its Ag atom and 1 Cl] + AgCl(NH₃)", "eV": {"r²SCAN+rVV10": 2.43, "HSE06-D3(BJ)": 2.2, "rev-vdW-DF2": 1.71, "RPBE": -0.04, "ωB97M-V": 2.55}, "agreement": "The 4 methods with dispersion agree on the sign, and span 0.84 eV, or 35% of r²SCAN+rVV10's value. RPBE, without dispersion, has the opposite sign to r²SCAN+rVV10."}, {"quantity": "energy for the atom to leave as its plain halide", "definition": "[the starting surface] → [the surface without its Ag atom and 1 Cl] + AgCl", "eV": {"r²SCAN+rVV10": 3.09, "HSE06-D3(BJ)": 2.92, "rev-vdW-DF2": 2.4, "RPBE": 0.99, "ωB97M-V": 3.15}, "agreement": "The 4 methods with dispersion agree on the sign, and span 0.75 eV, or 24% of r²SCAN+rVV10's value. RPBE, without dispersion, has the same sign as r²SCAN+rVV10."}, {"quantity": "energy of the whole removal from this site", "definition": "[the starting surface] + NH₃ → [the surface without its Ag atom and 1 Cl] + AgCl(NH₃)", "eV": {"r²SCAN+rVV10": 1.58, "HSE06-D3(BJ)": 1.55, "rev-vdW-DF2": 0.99, "RPBE": -0.15, "ωB97M-V": 1.84}, "agreement": "The 4 methods with dispersion agree on the sign, and span 0.85 eV, or 54% of r²SCAN+rVV10's value. RPBE, without dispersion, has the opposite sign to r²SCAN+rVV10."}, {"quantity": "energy of the whole removal from the bulk crystal", "definition": "[one Ag atom's share of the bulk crystal] + NH₃ → AgCl(NH₃)", "eV": {"r²SCAN+rVV10": 1.03, "HSE06-D3(BJ)": 1.08, "rev-vdW-DF2": 0.65, "RPBE": -0.08, "ωB97M-V": 1.06}, "agreement": "The 4 methods with dispersion agree on the sign, and span 0.43 eV, or 42% of r²SCAN+rVV10's value. RPBE, without dispersion, has the opposite sign to r²SCAN+rVV10."}], "states": {"about": "All of these are r²SCAN+rVV10's, unless a key names another method. An atom's number is its place in the cell, and a bonded neighbour is any atom within about 1.3 times the sum of the covalent radii. A slab's gap and edges are those of the whole thin slab at its k-points, surface states and underside included, so they aren't the material's own. Where a molecule has no bound empty level, its LUMO is a state of its box. The dipole is the whole cell's, and is positive where its positive end is on top. Numbers differ from state to state. Positions are those of the reacting atom, its ligands and their bonded neighbours, or of the atoms around a vacancy, with the vacuum along +z.", "each": [{"state": "the starting surface", "formula": "Ag₄₈Cl₄₈", "bonded_neighbours_Å": {"Ag46": "Cl79 2.55, Cl84 2.58, Cl71 2.71, Cl83 2.85"}, "bonds_that_tie_it_to_the_surface_Å": {"Ag46": [2.55, 2.58, 2.71, 2.85]}, "bader_charges_e": {"Ag46": 0.59}, "gap_eV": {"r²SCAN+rVV10": 1.77, "HSE06-D3(BJ)": 2.72}, "band_edges_from_the_vacuum_eV": {"r²SCAN+rVV10": {"highest_filled": -6.19, "lowest_empty": -4.42}, "HSE06-D3(BJ)": {"highest_filled": -6.84, "lowest_empty": -4.13}}, "dipole_e_Å": -0.01, "positions_Å": "Ag46 6.80 3.59 14.07; Cl71 6.50 4.35 11.48; Cl79 9.25 3.05 14.49; Cl83 6.01 0.88 14.49; Cl84 4.42 4.50 14.48"}, {"state": "the surface with 1 NH₃ on its Ag atom", "formula": "Ag₄₈NH₃Cl₄₈", "other_starts_relaxed_by_dft_lie_higher_by_eV": [0.0, 0.1], "bonded_neighbours_Å": {"Ag46": "N97 2.22, Cl71 2.44"}, "bonds_that_tie_it_to_the_surface_Å": {"Ag46": [2.44]}, "ligands'_bonds_to_metal_atoms_Å": ["NH₃: N97–Ag46 2.22"], "rise_from_its_starting_place_Å": -0.17, "bader_charges_e": {"Ag46": 0.57, "N97": -1.07, "sum over the ligands": 0.15}, "gap_eV": {"r²SCAN+rVV10": 1.78, "HSE06-D3(BJ)": 2.71}, "band_edges_from_the_vacuum_eV": {"r²SCAN+rVV10": {"highest_filled": -5.8, "lowest_empty": -4.02}, "HSE06-D3(BJ)": {"highest_filled": -6.46, "lowest_empty": -3.74}}, "dipole_e_Å": 0.37, "positions_Å": "Ag46 6.85 3.75 13.90; Cl71 6.50 4.35 11.56; N97 6.96 3.54 16.10; H98 7.91 3.67 16.42; H99 6.66 2.61 16.36; H100 6.36 4.22 16.56"}, {"state": "NH₃", "formula": "NH₃", "bader_charges_e": {"N1": -1.05}}, {"state": "the surface without its Ag atom and 1 Cl", "formula": "Ag₄₇Cl₄₇", "other_starts_relaxed_by_dft_lie_higher_by_eV": [0.01, 0.16], "bonded_neighbours_Å": {"Cl69": "Ag24 2.60, Ag30 2.71, Ag34 2.71, Ag33 2.76, Ag32 2.86", "Cl82": "Ag39 2.48, Ag46 2.49, Ag34 2.65", "Ag34": "Cl82 2.65, Cl69 2.71, Cl58 2.76, Cl66 2.82, Cl67 2.84, Cl52 2.86", "Cl81": "Ag45 2.51, Ag33 2.61, Ag38 2.66", "Ag24": "Cl69 2.60, Cl77 2.65, Cl54 2.75, Cl60 2.76, Cl58 2.77", "Ag41": "Cl79 2.47, Cl74 2.50, Cl54 2.70", "Ag33": "Cl81 2.61, Cl68 2.69, Cl69 2.76, Cl66 2.79, Cl62 2.82", "Ag46": "Cl82 2.49, Cl72 2.54, Cl66 2.76"}, "gap_eV": {"r²SCAN+rVV10": 1.71, "HSE06-D3(BJ)": 2.66}, "dipole_e_Å": -0.06, "positions_Å": "Ag24 9.19 3.85 11.72; Ag33 3.93 4.81 11.72; Ag34 5.93 1.69 11.89; Ag41 9.21 6.26 14.03; Ag46 3.26 1.93 14.31; Cl69 6.64 4.30 11.65; Cl81 3.79 4.83 14.33; Cl82 5.59 1.06 14.45"}, {"state": "AgCl(NH₃)", "formula": "AgNH₃Cl", "bonded_neighbours_Å": {"Ag1": "N3 2.15, Cl2 2.26"}, "bader_charges_e": {"Ag1": 0.45, "Cl2": -0.61, "N3": -1.05}, "homo_lumo_gap_eV": {"r²SCAN+rVV10": 4.27, "HSE06-D3(BJ)": 4.73}, "positions_Å": "Ag1 8.28 8.20 8.36; Cl2 9.43 6.38 9.05; N3 7.20 9.93 7.70; H4 6.56 9.70 6.94; H5 7.82 10.66 7.37; H6 6.64 10.33 8.45"}, {"state": "AgCl", "formula": "AgCl", "bonded_neighbours_Å": {"Ag1": "Cl2 2.28"}, "bader_charges_e": {"Ag1": 0.55, "Cl2": -0.55}}]}, "notes_on_the_results": {"doubts": ["As it relaxed in r²SCAN+rVV10, the slab sheared. Every Ag now has another at about 3.1 Å, against 3.9 in the crystal, so this may not be the real face."]}, "run_times": ["r²SCAN+rVV10 relaxation in our DFT code, with the learned potential PET-MAD choosing the steps, 10 runs (94 to 100 atoms): 35 to 236 s each on 16 vCPUs (AMD EPYC, Intel Xeon).", "r²SCAN+rVV10 single point in our DFT code, with a search for lower electronic states, 10 runs (94 to 100 atoms): 94 to 466 s each on 16 vCPUs (AMD EPYC, Intel Xeon, Intel Xeon 6975P-C).", "search for low forms with the learned potential PET-MAD and D3(BJ), 5 runs (94 to 100 atoms): 1,051 to 2,705 s each on 16 vCPUs (AMD EPYC, Intel Xeon).", "search for low forms with the learned potential PET-MAD and D3(BJ) (96 atoms): 1,474 s on 32 vCPUs (AMD EPYC).", "rev-vdW-DF2 single point in our DFT code, with a search for lower electronic states, 4 runs (94 to 100 atoms): 47 to 90 s each on 16 vCPUs (AMD EPYC).", "RPBE single point in our DFT code, with a search for lower electronic states, 4 runs (94 to 100 atoms): 36 to 59 s each on 16 vCPUs (AMD EPYC).", "HSE06-D3(BJ) single point in our DFT code, with a search for lower electronic states, 3 runs (94 to 96 atoms): 20 to 24 s each on one H200.", "ωB97M-V single point in our DFT code, with a search for lower electronic states, 3 runs (94 to 96 atoms): 50 to 63 s each on one H200.", "HSE06-D3(BJ) single point in our DFT code, with a search for lower electronic states (100 atoms): 26 s on one H100.", "ωB97M-V single point in our DFT code, with a search for lower electronic states (100 atoms): 61 s on one H100.", "search for a molecule's low forms with the learned potential OrbMol-v2, 3 runs (2 to 6 atoms): 11 to 37 s each on 8 vCPUs (AMD EPYC).", "r²SCAN+rVV10 relaxation of a molecule in our DFT code, with the learned potential OrbMol-v2 choosing the steps, 3 runs (2 to 6 atoms): 13 to 127 s each on 16 vCPUs (AMD EPYC, Intel Xeon).", "r²SCAN+rVV10 single point of a molecule in our DFT code, with a search for lower electronic states, 3 runs (2 to 6 atoms): 36 to 66 s each on 8 vCPUs (AMD EPYC, AMD EPYC 9755).", "rev-vdW-DF2 single point of a molecule in our DFT code, with a search for lower electronic states, 3 runs (2 to 6 atoms): 23 to 130 s each on 8 vCPUs (AMD EPYC, Intel Xeon).", "RPBE single point of a molecule in our DFT code, with a search for lower electronic states, 3 runs (2 to 6 atoms): 12 to 18 s each on 8 vCPUs (AMD EPYC, AMD EPYC 9755).", "HSE06-D3(BJ) single point of a molecule in our DFT code, with a search for lower electronic states, 3 runs (2 to 6 atoms): 23 to 48 s each on 8 vCPUs (AMD EPYC, AMD EPYC 9755).", "ωB97M-V single point of a molecule in our DFT code, with a search for lower electronic states, 2 runs (2 to 4 atoms): 62 to 68 s each on 8 vCPUs (AMD EPYC).", "a run of our DFT code that needed more memory (6 atoms): 230 s on 8 vCPUs (Intel Xeon).", "ωB97M-V single point of a molecule in our DFT code, with a search for lower electronic states (6 atoms): 15 s on one H100.", "r²SCAN+rVV10 single point of the bulk crystal in our DFT code, with a search for lower electronic states (2 atoms): 4 s on 16 vCPUs (AMD EPYC).", "rev-vdW-DF2 single point of the bulk crystal in our DFT code, with a search for lower electronic states (2 atoms): 7 s on 16 vCPUs (AMD EPYC).", "RPBE single point of the bulk crystal in our DFT code, with a search for lower electronic states (2 atoms): 3 s on 16 vCPUs (AMD EPYC).", "HSE06-D3(BJ) single point of the bulk crystal in our DFT code, with a search for lower electronic states (2 atoms): 17 s on one H200.", "ωB97M-V single point of the bulk crystal in our DFT code, with a search for lower electronic states (2 atoms): 15 s on one H200."]}